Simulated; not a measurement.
{"formula": "Cs2KCoF6", "space_group": "Immm", "property": "phonon spectrum", "method": {"name": "harmonic phonons by finite displacements in r²SCAN+U", "program": "The DFT code for the forces and phonopy 4.13 for the interpolation, with our own scripts for the force constants and sums", "known_error": "In our tests of r²SCAN on magnetic insulators, mostly with a U, the highest optical frequency at Γ, without any longitudinal shift, was typically 1% from the measured one and at worst 35% (17 crystals), and the entropy, which lacks the spins' part, up to 22% too low (4)."}, "notes": ["The force constants are from frozen waves at 6 distinct wavevectors, on a superlattice that is at least 12 Å across.", "Its magnetic state has less symmetry than its space group, as has any distortion that comes with it, which can split modes, and where it makes two kinds of one named point, the softer is listed.", "The LO–TO splitting is from Born charges and ε∞ found by perturbation theory with PBEsol+U, on the crystal as relaxed in PBEsol+U, with a U of 3.32 eV on Co, so the longitudinal modes and the highest frequency are less sure than the rest.", "The optical frequencies at Γ are without the shift of the longitudinal modes.", "The sums over the modes are given whether or not the crystal survives to each temperature, and leave out anharmonicity, thermal expansion and the spins' part.", "An instability between the calculated wavevectors could be missed, as could a weak one to a uniform strain.", "The Debye temperature is that of a Debye spectrum with the same mean frequency, and can lie far from the usual one, which rests on the sound waves.", "The dispersion's lines are in the reciprocal axes of the conventional cell, and run from Γ up to the wave that doubles the primitive cell. A point with * is interpolated, which is least sure for the lowest branches, and can make a real mode imaginary. At ζ = 0 the longitudinal modes have their shift for that direction. The moments make some equivalent directions unlike. Each line is only one of those, and its indices don't say which.", "Wavevectors q are in the reciprocal axes of the conventional cell.", "The remaining notes are on the crystal's structure and ground state.", "In our tests on five chlorides and bromides, the gap in r²SCAN with a U was up to 1.5 eV too narrow. We have tested no fluoride, whose gap may be several eV too narrow.", "r²SCAN+U can choose the wrong magnetic order, or give one to a crystal that really has none.", "With a U, an order of the d orbitals can distort a crystal far more than it really does."], "caution": "Some of these results are doubtful; see the notes after them.", "values": {"has_imaginary_modes": false, "highest_frequency_cm-1": 526, "optical_frequencies_at_gamma_cm-1": [66, 67, 67, 76, 76, 81, 85, 87, 87, 158, 158, 164, 165, 168, 170, 180, 220, 233, 249, 268, 269, 277, 369, 435, 454, 473, 513], "highest_longitudinal_frequency_at_gamma_cm-1": 526, "frequencies_at_zone_boundary_cm-1": {"q = (0, 1/2, 1/2)": [45, 53, 54, 57, 64, 67, 83, 89, 90, 100, 101, 123, 154, 155, 161, 162, 168, 176, 191, 219, 239, 262, 265, 271, 288, 372, 441, 450, 512, 518], "q = (1/2, 0, 1/2)": [46, 53, 53, 58, 64, 68, 81, 87, 94, 99, 101, 124, 152, 155, 160, 163, 171, 176, 190, 230, 231, 260, 266, 270, 289, 372, 437, 470, 505, 512], "q = (0, 0, 1)": [53, 54, 55, 63, 63, 72, 74, 81, 82, 94, 98, 105, 157, 161, 161, 163, 167, 171, 177, 214, 227, 270, 271, 273, 304, 403, 450, 454, 472, 511], "q = (1/2, 1/2, 0)": [54, 54, 54, 63, 63, 71, 72, 73, 84, 94, 97, 104, 159, 161, 164, 168, 174, 176, 220, 244, 251, 272, 274, 280, 298, 384, 435, 458, 483, 510]}, "dispersion_cm-1": {"(ζ, 0, 0)": {"ζ = 0": [0, 0, 0, 66, 67, 67, 76, 76, 81, 85, 87, 103, 158, 163, 164, 165, 170, 180, 198, 220, 233, 249, 269, 277, 280, 369, 435, 473, 510, 513], "ζ = 1/2*": [37, 47, 60, 61, 66, 68, 84, 85, 87, 94, 99, 119, 150, 162, 163, 163, 172, 174, 191, 228, 230, 251, 267, 286, 287, 376, 439, 470, 499, 512], "ζ = 1": [53, 54, 55, 63, 63, 72, 74, 81, 82, 94, 98, 105, 157, 161, 161, 163, 167, 171, 177, 214, 227, 270, 271, 273, 304, 403, 450, 454, 472, 511]}, "(0, ζ, 0)": {"ζ = 0": [0, 0, 0, 66, 67, 67, 76, 76, 81, 87, 87, 102, 158, 160, 164, 168, 170, 180, 197, 220, 233, 249, 268, 277, 280, 369, 435, 454, 513, 526], "ζ = 1/2*": [33, 46, 59, 61, 67, 68, 83, 84, 89, 90, 101, 115, 154, 161, 162, 166, 172, 174, 193, 217, 239, 252, 265, 284, 287, 377, 439, 451, 510, 516], "ζ = 1": [53, 54, 55, 63, 63, 72, 74, 81, 82, 94, 98, 105, 157, 161, 161, 163, 167, 171, 177, 214, 227, 270, 271, 273, 304, 403, 450, 454, 472, 511]}, "(0, 0, ζ)": {"ζ = 0": [0, 0, 0, 66, 67, 67, 76, 76, 81, 85, 87, 104, 158, 158, 165, 168, 170, 180, 195, 220, 233, 249, 268, 269, 286, 369, 454, 473, 490, 513], "ζ = 1/2*": [35, 35, 61, 62, 65, 65, 79, 80, 80, 85, 92, 125, 158, 160, 163, 168, 168, 171, 174, 217, 230, 260, 269, 271, 292, 381, 454, 472, 478, 512], "ζ = 1": [53, 54, 55, 63, 63, 72, 74, 81, 82, 94, 98, 105, 157, 161, 161, 163, 167, 171, 177, 214, 227, 270, 271, 273, 304, 403, 450, 454, 472, 511]}}, "density_of_states": {"bin_width_cm-1": 40, "percent_of_modes": [2, 20, 18, 6, 16, 7, 10, 5, 0, 3, 1, 5, 6, 0]}, "mean_frequency_cm-1": 198, "mean_frequency_by_element_cm-1": {"Cs": 62, "K": 157, "Co": 279, "F": 236}, "debye_temperature_of_the_mean_frequency_K": 379, "widest_gap_cm-1": 65, "branch_groups": [{"branches": 12, "range_cm-1": [0, 127], "kinetic_energy_percent": {"Cs": 49, "F": 39}}, {"branches": 13, "range_cm-1": [148, 304], "kinetic_energy_percent": {"F": 72, "K": 20}}, {"branches": 1, "range_cm-1": [369, 403], "kinetic_energy_percent": {"F": 98}}, {"branches": 4, "range_cm-1": [435, 526], "kinetic_energy_percent": {"F": 74, "Co": 26}}], "zero_point_energy_meV_per_atom": 36.8, "vibrational_free_energy_meV_per_atom": {"50 K": 36, "100 K": 31, "200 K": 11, "298 K": -19, "600 K": -153, "1000 K": -389}, "vibrational_entropy_J_per_K_mol_atoms": {"50 K": 4.9, "100 K": 12.8, "200 K": 25.1, "298 K": 33.7, "600 K": 50.2, "1000 K": 62.7}, "isochoric_heat_capacity_J_per_K_mol_atoms": {"50 K": 8.1, "100 K": 14.7, "200 K": 20.4, "298 K": 22.6, "600 K": 24.3, "1000 K": 24.7}, "isochoric_specific_heat_at_298_K_J_per_g_K": 0.472, "mean_on_site_force_constant_N_per_m": {"Cs": 35, "K": 61, "Co": 354, "F": 83}, "rms_displacement_along_one_axis_at_298_K_Å": {"Cs": 0.136, "K": 0.113, "Co": 0.096, "F": 0.149}, "rms_displacement_along_one_axis_at_0_K_Å": {"Cs": 0.047, "K": 0.055, "Co": 0.042, "F": 0.074}, "rms_displacement_by_axis_at_298_K_Å": {"Cs": {"a": 0.139, "b": 0.138, "c": 0.131}, "K": {"a": 0.115, "b": 0.113, "c": 0.11}, "Co": {"a": 0.099, "b": 0.096, "c": 0.094}, "F": {"a": 0.152, "b": 0.152, "c": 0.144}}}, "structure": {"cell": {"a": 6.325, "b": 6.371, "c": 9.047}, "sites": [["Cs", "4i", 0, 0, 0.2508], ["K", "2b", 0, 0.5, 0.5], ["Co", "2d", 0.5, 0, 0.5], ["F", "4j", 0.5, 0, 0.2841], ["F", "8n", 0.211, 0.2843, 0]], "relaxed_in": "r²SCAN+U (U = 2.3 eV on Co)", "starting_structure": "a calculated one from the Materials Project"}, "ground_state": {"method": "r²SCAN+U", "program": "dft", "energy_above_hull_meV_per_atom": 0, "magnetic_order": "antiferromagnetic", "kind_of_order_is_decided_in_this_method": false}, "notes_on_the_results": {"notes": ["The zone's boundary is listed only where a wave doubles the cell. The softest mode there has 82% of its kinetic energy on Cs and 15% on F, and moves the atoms mostly along a. Cs moves furthest.", "The forces are those of its calculated antiferromagnetic order at 0 K.", "Its d or f orbitals are ordered, and how its modes split depends on which of their states the search found.", "The remaining notes are on the crystal's structure and ground state.", "The crystal's structure is within 0.1 Å of space group Fm-3m.", "The crystal's relaxation began in space group Fm-3m with 10 atoms in the primitive cell, and didn't keep that symmetry.", "The magnetic order is undecided, since the lowest states are too close to rank with confidence."]}, "run_times": {"this_property": ["r²SCAN+U single point, 85 runs (spin-polarised): from 19 s (20 atoms, 64 k-points) to 2.7 min (40 atoms, 32 k-points) on 16 vCPUs, summing to 1.9 h.", "PBEsol+U single point, 4 runs (20 atoms, spin-polarised): from 10 s (15 k-points, light settings) to 21 s (24 k-points) on 4 vCPUs (AMD EPYC), summing to 59 s.", "PBEsol+U search for the lowest filling of the orbitals, 2 runs (20 atoms, 9 k-points, spin-polarised, light settings): 10 to 46 s each on 4 vCPUs (AMD EPYC).", "PBEsol+U relaxation, 2 runs (20 atoms, spin-polarised): 22 s (24 k-points, 7 steps) and 24 s (108 k-points, 2 steps) on 16 vCPUs (AMD EPYC).", "PBEsol+U single point with band energies, 2 runs (20 atoms, 108 k-points, spin-polarised): 16 s (bands at 24 k-points) and 20 s (bands at 64 k-points) on 16 vCPUs (AMD EPYC).", "PBEsol+U DFPT permittivity and Born charges with their ground state (20 atoms, 50 k-points, 72-point k-mesh for the field's response in a reduced basis, spin-polarised): 4.2 min on 16 vCPUs (Intel Xeon).", "phonopy, phonon spectrum and thermal properties from given force constants (10 atoms): 4 s on 4 vCPUs (AMD EPYC).", "phonopy, phonon density of states from given force constants (10 atoms): 3 s on 4 vCPUs (AMD EPYC).", "phonopy, phonon dispersion from given force constants (10 atoms): 1 s on 4 vCPUs (AMD EPYC).", "Together these used 33 vCPU-hours."]}}